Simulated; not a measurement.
{"material": "amorphous W₆₄Y₃₆", "nominal_atomic_percent": {"W": 64.0, "Y": 36.0}, "how_its_cells_were_made": "The learned potential PET-MAD-S 1.6 cooled 6 melts of about 100 atoms (starting temperature 2500 to 2900 K) at 20 to 22 K/ps, with its pressure corrected to DFT's, to 45% of their starting temperature, and then to 300 K in a few ps. VASP, in r²SCAN at one k-point, without spin, then relaxed each glass's atoms and volume at 0 K. So fast a quench leaves more disorder than a real glass has, and the composition may really crystallise or unmix.", "caution": "Some of these results are doubtful; see the notes after them.", "cell": "Number 2 of 6. One cell's values scatter about the glass's.", "atoms_in_the_cell": {"W": 64, "Y": 36}, "structure": {"method": "A learned potential's quench, relaxed in r²SCAN by VASP.", "cubic_cell_side_angstrom": 12.965, "positions_angstrom": {"W": [[2.25, 5.21, 2.16], [9.87, 2.09, 1.12], [1.52, 10.6, 4.85], [0.08, 10.07, 0.5], [12.82, 9.25, 8.74], [0.78, 11.47, 7.46], [7.83, 5.84, 3.38], [1.69, 8.85, 6.76], [2.41, 9.8, 2.4], [6.0, 3.06, 3.98], [3.74, 8.79, 5.01], [8.56, 12.74, 0.35], [6.85, 4.89, 5.63], [5.47, 9.46, 2.86], [12.83, 11.34, 2.87], [11.63, 7.56, 12.94], [2.54, 10.18, 12.34], [9.6, 6.7, 1.46], [4.14, 11.52, 4.2], [4.93, 2.6, 6.37], [6.94, 10.14, 0.19], [7.63, 1.27, 2.28], [3.37, 1.19, 0.63], [6.71, 0.44, 4.67], [5.2, 10.31, 11.27], [3.81, 7.37, 2.75], [12.67, 5.87, 1.7], [3.29, 2.93, 2.93], [3.54, 10.93, 6.77], [5.35, 0.01, 6.8], [3.48, 3.78, 0.19], [11.24, 9.65, 11.39], [4.19, 11.47, 1.29], [0.49, 0.9, 8.15], [0.61, 8.55, 11.16], [4.01, 6.25, 0.19], [5.23, 11.47, 8.76], [5.61, 2.71, 1.2], [9.16, 11.1, 11.56], [10.55, 4.34, 2.09], [2.02, 12.91, 2.97], [2.87, 0.07, 8.63], [5.96, 7.59, 11.52], [5.98, 4.52, 7.94], [1.57, 7.72, 0.9], [7.04, 3.43, 10.22], [5.15, 5.08, 2.37], [7.93, 4.07, 1.58], [4.86, 1.8, 8.97], [12.67, 12.48, 5.28], [4.43, 8.81, 0.55], [5.95, 0.09, 0.25], [4.84, 0.74, 2.92], [3.21, 7.82, 11.29], [8.45, 7.81, 12.38], [7.33, 6.18, 9.91], [6.62, 7.18, 1.35], [6.44, 4.94, 12.43], [7.76, 2.29, 12.48], [5.11, 2.22, 11.54], [6.84, 11.62, 2.61], [3.83, 12.56, 11.21], [5.97, 7.3, 4.49], [1.59, 12.29, 0.61]], "Y": [[8.26, 7.37, 6.81], [11.09, 1.58, 6.7], [8.45, 8.84, 3.66], [7.86, 9.36, 9.63], [12.11, 1.4, 3.1], [1.93, 2.02, 10.92], [10.55, 5.82, 4.59], [1.8, 6.7, 8.66], [9.71, 12.31, 3.81], [2.41, 3.28, 7.89], [3.75, 5.33, 5.41], [9.07, 2.88, 4.38], [11.9, 8.48, 2.92], [0.5, 2.88, 0.86], [9.88, 4.73, 12.0], [5.09, 7.86, 8.11], [10.89, 11.62, 8.87], [6.41, 10.18, 5.72], [2.41, 0.86, 5.62], [8.33, 11.99, 7.08], [10.04, 1.54, 10.53], [12.35, 3.74, 9.03], [0.6, 11.87, 10.68], [4.23, 5.0, 10.26], [7.66, 2.05, 7.41], [1.2, 7.25, 4.25], [9.19, 4.63, 8.13], [11.53, 12.68, 0.11], [0.52, 3.87, 4.61], [1.02, 5.45, 11.83], [12.24, 6.65, 6.91], [9.88, 10.04, 1.2], [7.09, 0.02, 10.34], [11.41, 9.81, 5.99], [2.78, 9.93, 9.38], [10.76, 7.2, 9.81]]}}, "density": {"method": "The volume that VASP's r²SCAN gave after the learned potential's quench.", "known_error": "Against 31 measured amorphous metals it was 3% high on average, and its root-mean-square error in a change was 9%.", "g_per_cm3": 11.4}, "resistivity": {"method": "Calculated by the Kubo–Greenwood formula, in r²SCAN without spin, by our plane-wave PAW DFT code, at 500 eV on a shifted 3×3×3 mesh. The formula's delta function is broadened to a half-width of 0.1 eV at 1/e of its height. The conductivity is averaged over the axes. The structure is VASP's relaxed one, with no thermal motion, so the temperature enters only by the Fermi function. Spin–orbit coupling, localisation beyond the cell, and a real sample's impurities, voids and surfaces are left out.", "known_error": "It narrowly missed our bar on 93 measured amorphous metals with under 40% of Mn, Fe and Co. It was about 10% low on average, and the root-mean-square error of the logarithm was 26% (32% among films), against 53% for one constant. By a split made afterwards, the 71 that are based on transition metals give 21% against 28%, with 83% of clearly different pairs in the right order, where our bar is 85%. All ten that measure over 300 µΩ cm came out at 0.4 to 0.7 of that. Only one of the 93 held nitrogen, and none was a boride or phosphide of an early transition metal.", "cautions": ["Some of these results are doubtful; see the notes after them."], "at_300_k_microohm_cm": 196.0, "at_other_broadenings_microohm_cm": {"0.05 eV": 208.0, "0.2 eV": 184.0, "0.4 eV": 175.0}, "notes_on_the_results": {"cautions": ["In this cell, the program found no broadening at which the conductivity is level at 300 K.", "Among the checked alloys that were calculated at 100 to 200 µΩ cm, one constant did as well as this method (22%), so a small difference from another such alloy may not be real."]}}, "density_of_states": {"method": "Our sums over the same levels, in r²SCAN without spin, by our plane-wave PAW DFT code, each broadened by exp(−x²/s²) with s = 0.15 eV, and counting both spins.", "known_error": "It wasn't checked against measurements. A measured Sommerfeld coefficient is larger than the bare one, by the electrons' coupling to vibrations and spins.", "at_the_fermi_level_per_ev_and_atom": 0.85}, "notes_on_the_results": {"caution": ["Some or all of this alloy's cells have partly unmixed, into domains about as wide as a cell. So the values can depend on the cell's size, and needn't be a uniform glass's."]}, "run_times": ["r²SCAN ground state and Kubo–Greenwood sums in our DFT code (100 atoms): 379 s on 16 vCPUs (AMD EPYC)."]}